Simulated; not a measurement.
{"formula": "Nd2Zr2O7", "space_group": "Fd-3m", "property": "sound speeds, the Debye temperature, and rough estimates of the thermal conductivity", "method": {"name": "Christoffel's equation for sound, starting from the crystal as relaxed in r²SCAN+D3", "program": "dft", "run_in": "r²SCAN+D3", "by_quantity": ["Debye temperature, longitudinal speed of sound, transverse speed of sound: r²SCAN+D3, from the elastic constants"], "in_general": "The elastic constants, from strained cells in the ground state's own method, give the speeds and the Debye temperature. Cahill's model gives the conductivity of a glass, and Slack's formula a rough one for the crystal, with no scattering calculated and the anharmonicity guessed from Poisson's ratio. In our test on 51 measured crystals, with r²SCAN's elastic constants, Slack's was typically off by a factor of 2.6, either way. The ground state's own program gives the stresses. Our own scripts fit the elastic constants to them, and apply the published formulas.", "caveats": ["Our PAW files hold the 4f electrons of Nd in the core, as those of a trivalent ion, so its 4f moments and levels are left out unless a method treats that shell by name."]}, "values": {"longitudinal_sound_speed_of_a_polycrystal_in_km/s": 6.94, "shear_sound_speed_of_a_polycrystal_in_km/s": 3.88, "Debye_mean_of_the_sound_speeds_in_km/s": 4.32, "highest_sound_speed_in_any_direction_in_km/s": 6.97, "lowest_sound_speed_in_any_direction_in_km/s": 3.83, "acoustic_impedance_of_a_polycrystal_in_MRayl": 44.1, "Debye_temperature_from_the_elastic_constants_in_K": 535, "least_lattice_thermal_conductivity_at_300_K_by_Cahill's_model_in_W/(m_K)": 1.16, "lattice_thermal_conductivity_at_300_K_by_Slack's_formula_in_W/(m_K)": 10.0}, "structure": {"origin_choice": 2, "cell": {"a": 10.682}, "sites": [["Nd", "16c", 0, 0, 0], ["Zr", "16d", 0.5, 0.5, 0.5], ["O", "8a", 0.125, 0.125, 0.125], ["O", "48f", 0.4154, 0.125, 0.125]], "relaxed_in": "r²SCAN+D3", "starting_structure": "a measured one from the Crystallography Open Database"}, "notes_on_the_results": {"notes": ["Sound, from the elastic constants by the DFT code's r²SCAN+D3: in a polycrystal 6.94 km/s lengthwise and 3.88 in shear, from a bulk modulus of 179 GPa, a shear modulus of 95.5 GPa and a density of 6.35 g/cm³. Its acoustic impedance is 44.1 MRayl.", "The three waves' speeds in km/s are 6.90, 3.91 and 3.91 along a. Over all directions they range from 3.83 to 6.97.", "Debye temperature: 535 K, from a mean speed of 4.32 km/s, which is over the single crystal's directions and weights the slowest waves most.", "Cahill's model gives 1.16 W/(m K) at 300 K for the conductivity that its lattice would have as a glass, which is roughly the least that it could have.", "Slack's formula gives 10 W/(m K) at 300 K, for 22 atoms in the primitive cell and a Grüneisen parameter of 1.62, which is only guessed from Poisson's ratio, 0.27. No scattering of phonons was calculated."]}, "run_times": {"this_calculation": ["r²SCAN+D3 relaxation in a fixed cell for the elastic constants, 2 runs (22 atoms, 4×4×4 k-mesh, 3 steps): 8 to 12 s each on 16 vCPUs."]}}